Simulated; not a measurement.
{"formula": "Mn2CoGe", "space_group": "Imm2", "property": "core-level shift in X-ray photoemission", "of": {"line": "Mn 2p", "reference": "ferromagnetic MnP, in space group 62"}, "method": {"name": "r²SCAN without spin–orbit coupling, with a core electron lifted to the Fermi level on one atom in a supercell of 32 atoms, and the valence electrons relaxed (ΔSCF). Our own script subtracts the reference crystal's result", "program": "VASP 6.6.1", "known_error": "Our only tests on magnets were ten lines of Fe, Co, Ni, NiO, Co₃Sn₂S₂, CuBi₂O₄ and VN (to which r²SCAN gives moments), of which divalent Cu's lay 1.5 eV below the measured one, and the others from 0.7 below to 0.4 above, while in ionic oxides without moments most lines were about 1 eV too high."}, "notes": ["The sites of Mn are numbered as the structure lists them, and a value without a site is the mean over its atoms.", "A positive shift is a higher binding energy than the reference's. The initial-state part is from the level's depth in the ground state, and the screening part is positive where the hole is screened less well than in the reference. Satellites, vibrations and surfaces are left out.", "The level's depth is from the crystal's own cell, and the screening part from two runs of the supercell with the same settings, with the hole and without. There the hole's atom is a species of its own, and the others may have softer PAW files.", "The reference was calculated at its measured structure.", "The remaining notes are on the crystal's structure and ground state.", "r²SCAN puts the magnetic metals Cr, Fe and Co too low in energy beside many of their compounds, so one that has been made can seem unstable, most of all where that element is among its competing phases.", "r²SCAN can give a metal moments that are too large, or that the real one lacks, and can choose the wrong order.", "r²SCAN's large moments on Mn made several metals' volumes over 5% too large in our tests."], "caution": "The crystal's structure or ground state is in some doubt; see the notes after the results.", "values": {"binding_energy_from_the_fermi_level_eV": 638.74, "binding_energy_shift_eV": 0.04, "initial_state_part_eV": -0.27, "screening_part_eV": 0.31, "binding_energy_from_the_fermi_level_by_site_eV": {"Mn1": 638.79, "Mn2": 638.7}, "binding_energy_shift_by_site_eV": {"Mn1": 0.09, "Mn2": 0.0}, "initial_state_part_by_site_eV": {"Mn1": -0.31, "Mn2": -0.22}, "screening_part_by_site_eV": {"Mn1": 0.4, "Mn2": 0.22}, "counted_from": "the Fermi level", "reference_counted_from": "the Fermi level"}, "structure": {"cell": {"a": 3.333, "b": 3.971, "c": 7.92}, "sites": [["Mn", "2a", 0, 0, 0], ["Mn", "2b", 0, 0.5, 0.2506], ["Co", "2a", 0, 0, 0.5024], ["Ge", "2b", 0, 0.5, 0.7565]], "relaxed_in": "r²SCAN", "starting_structure": "a calculated one from the Materials Project"}, "ground_state": {"method": "r²SCAN", "program": "our DFT code", "energy_above_hull_meV_per_atom": 92, "magnetic_order": "antiferromagnetic"}, "notes_on_the_results": {"notes": ["The spins were started in the crystal's antiferromagnetic order. The calculated moment on Mn, if it is real, would split the line into a multiplet. That is left out, since the level is averaged over both spins, so a spectrum's tallest peak may lie elsewhere. The hole changes its atom's valence moment from 3.5 to 2.7 μB at Mn1 and from 3.4 to 2.5 μB at Mn2. A real line then has satellites, and this is the energy of its best screened part.", "In the reference, the hole changes its atom's moment from 1.9 to 0.3 μB, which is part of the screening there.", "The remaining notes are on the crystal's structure and ground state.", "The crystal's relaxation began in space group F-43m with 4 atoms in the primitive cell, and didn't keep that symmetry.", "Against the structure on which the magnetic orders were first compared, the lowest one's relaxation strains the crystal by up to 27.9%."]}, "run_times": {"this_property": ["VASP, r²SCAN ground state with its core levels, 2 runs (8 atoms, spin-polarised): 4.5 min (896 k-points) and 10 min (840 k-points) on 16 vCPUs.", "VASP, r²SCAN ΔSCF core-level binding energy from a ground state and a core-hole run, 3 runs (32 atoms, spin-polarised): from 39 min (4×4×4 k-mesh) to 48 min (60 k-points) on 16 vCPUs (Intel Xeon), summing to 2.2 h.", "Together these used 39 vCPU-hours.", "Its runs, timed or not, include those on its reference."]}}